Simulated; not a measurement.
{"series": "on several surfaces: Al(NMe₂)₃ monomer binds at X–H and loses NMe₂ as HNMe₂", "what_changes": "the surface", "about": "These values are gathered from the members' own records, and the series may have further members that aren't given here. A pair of members is compared in the methods that have both. The methods disagree on it if two put it in opposite orders, each by more than any stated margin, and it's otherwise too close to tell if one is within that margin. Signs are counted likewise. A percentage is null where the mean size is within the margin. Agreement between methods doesn't show that they're right.", "quantities": [{"quantity": "the barrier from the lowest earlier minimum on the surface to the saddle, in eV", "methods_and_checks": [{"for": ["AlN(10-10), with one NH₂ on each top Al and one H on each top N", "hydroxylated α-Al₂O₃(0001), with 15.3 bridging OH per nm²"], "about": "Plane-wave PAW DFT on slabs in VASP 6.6.1, with no zero-point terms. A learned potential proposed the structures, r²SCAN+rVV10 converged them, and any other method is a single point on those. This sort of step missed our check against measurements. Against 4 measured apparent activation energies, of silanes with silica's OH and of water with Al–CH₃, with zero-point terms added, r²SCAN+rVV10 was off by 0.27 eV on average (31% of their mean size), and too low in 2. On the same structures the error was 0.26 eV (30%) in HSE06-D3(BJ), 0.28 eV (33%) in rev-vdW-DF2, 0.48 eV (56%) in RPBE. Of 5 differences over 0.3 eV between those cases, r²SCAN+rVV10 had the right sign in 3, and was off by 0.45 eV (55%) on average. One reference was measured in supercritical CO₂, and one is our slope through two measured rates. No barrier of a metal precursor, or on a nitride, was checked. As a rough test of energies, one molecule's ligand exchanges in r²SCAN+rVV10 released this share of a whole cycle's measured heat, which includes the film's condensation: 72% for Al₂O₃. These checks, and any counts of repeated searches, are from calculations in our DFT code, another code. On our DFT code's structures for 81 cases, VASP's barriers and energies differed from that code's by a mean 0.016 eV in r²SCAN+rVV10 (1.4% of their mean size), by 0.009 eV or less in HSE06-D3(BJ) and RPBE (under 1%), and by 0.031 eV in rev-vdW-DF2 (3%). In the 38 quickest of 64 cases that were repeated whole, r²SCAN+rVV10's values differed by a median 0.013 eV (1%). But three of those searches ended with another path or site, and had values up to fourfold, or 1.5 eV, apart. RPBE has no dispersion term, so can put a state that dispersion binds, as it does a large adsorbed molecule, far too high. The methods' agreement is therefore also counted without it."}, {"for": ["Si(100)-(2×1), with one H on each dimer atom"], "about": "Plane-wave PAW DFT on slabs in VASP 6.6.1, with no zero-point terms. A learned potential proposed the structures, r²SCAN+rVV10 converged them, and any other method is a single point on those. This sort of step hasn't been checked against measurements. Where 17 of our saddles' energies from the gas were set against experiments, mostly for small molecules on silicon and metals, r²SCAN+rVV10 was off by 0.38 eV on average (70% of their mean size), and too low in 16. On the same structures the error was 0.30 eV (55%) in rev-vdW-DF2, 0.28 eV (51%) in RPBE. These checks, and any counts of repeated searches, are from calculations in our DFT code, another code. On our DFT code's structures for 81 cases, VASP's barriers and energies differed from that code's by a mean 0.016 eV in r²SCAN+rVV10 (1.4% of their mean size), by 0.009 eV or less in HSE06-D3(BJ) and RPBE (under 1%), and by 0.031 eV in rev-vdW-DF2 (3%). In the 38 quickest of 64 cases that were repeated whole, r²SCAN+rVV10's values differed by a median 0.013 eV (1%). But three of those searches ended with another path or site, and had values up to fourfold, or 1.5 eV, apart. RPBE has no dispersion term, so can put a state that dispersion binds, as it does a large adsorbed molecule, far too high. The methods' agreement is therefore also counted without it. A value “on a cluster” is a hybrid's on the slab, corrected to the named method on a cluster that is cut from it, and so isn't independent of that hybrid's."}, {"for": ["α-cristobalite SiO₂(101) with 4.9 single silanols per nm²", "β-Si₃N₄(0001) with 6.0 NH₂ and 6.0 NH per nm²"], "about": "Plane-wave PAW DFT on slabs in VASP 6.6.1, with no zero-point terms. A learned potential proposed the structures, r²SCAN+rVV10 converged them, and any other method is a single point on those. This sort of step missed our check against measurements. Against 4 measured apparent activation energies, of silanes with silica's OH and of water with Al–CH₃, with zero-point terms added, r²SCAN+rVV10 was off by 0.27 eV on average (31% of their mean size), and too low in 2. On the same structures the error was 0.26 eV (30%) in HSE06-D3(BJ), 0.28 eV (33%) in rev-vdW-DF2, 0.48 eV (56%) in RPBE. Of 5 differences over 0.3 eV between those cases, r²SCAN+rVV10 had the right sign in 3, and was off by 0.45 eV (55%) on average. One reference was measured in supercritical CO₂, and one is our slope through two measured rates. No barrier of a metal precursor, or on a nitride, was checked. As a rough test of energies, one molecule's ligand exchanges in r²SCAN+rVV10 released this share of a whole cycle's measured heat, which includes the film's condensation: 72% for Al₂O₃. These checks, and any counts of repeated searches, are from calculations in our DFT code, another code. On our DFT code's structures for 81 cases, VASP's barriers and energies differed from that code's by a mean 0.016 eV in r²SCAN+rVV10 (1.4% of their mean size), by 0.009 eV or less in HSE06-D3(BJ) and RPBE (under 1%), and by 0.031 eV in rev-vdW-DF2 (3%). In the 38 quickest of 64 cases that were repeated whole, r²SCAN+rVV10's values differed by a median 0.013 eV (1%). But three of those searches ended with another path or site, and had values up to fourfold, or 1.5 eV, apart. RPBE has no dispersion term, so can put a state that dispersion binds, as it does a large adsorbed molecule, far too high. The methods' agreement is therefore also counted without it. A value “on a cluster” is a hybrid's on the slab, corrected to the named method on a cluster that is cut from it, and so isn't independent of that hybrid's."}], "members": [{"member": "AlN(10-10), with one NH₂ on each top Al and one H on each top N", "note": "Its value was withheld."}, {"member": "Si(100)-(2×1), with one H on each dimer atom", "r²SCAN+rVV10": 0.75, "HSE06-D3(BJ)": 0.7, "rev-vdW-DF2": 0.7, "RPBE": 0.77, "ωB97M-V on a cluster": 0.93}, {"member": "hydroxylated α-Al₂O₃(0001), with 15.3 bridging OH per nm²", "note": "No path was found."}, {"member": "α-cristobalite SiO₂(101) with 4.9 single silanols per nm²", "note": "A path with no barrier was found."}, {"member": "β-Si₃N₄(0001) with 6.0 NH₂ and 6.0 NH per nm²", "note": "Its own record lists a doubt. Its largest rise ends at a product far above its lowest.", "r²SCAN+rVV10": 0.59, "HSE06-D3(BJ)": 0.6, "rev-vdW-DF2": 0.53, "RPBE": 0.6, "ωB97M-V on a cluster": 0.73}], "agreement": {"margin": 0.03, "all methods but RPBE and ωB97M-V on a cluster": {"on_each_member's_sign": {"agree": 2, "disagree": 0}, "on_each_pair's_order": {"agree": 1, "disagree": 0}}, "all methods": {"on_each_member's_sign": {"agree": 2, "disagree": 0}, "on_each_pair's_order": {"agree": 1, "disagree": 0}}, "HSE06-D3(BJ) against r²SCAN+rVV10": {"on_each_member's_sign": {"agree": 2, "disagree": 0}, "on_each_pair's_order": {"agree": 1, "disagree": 0}, "mean_difference": -0.02, "mean_absolute_difference_as_percent_of_the_mean_size": 4.5, "mean_absolute_difference_in_changes_between_members_as_percent_of_their_mean_size": 37.5}, "rev-vdW-DF2 against r²SCAN+rVV10": {"on_each_member's_sign": {"agree": 2, "disagree": 0}, "on_each_pair's_order": {"agree": 1, "disagree": 0}, "mean_difference": -0.055, "mean_absolute_difference_as_percent_of_the_mean_size": 8.2, "mean_absolute_difference_in_changes_between_members_as_percent_of_their_mean_size": 6.2}, "RPBE against r²SCAN+rVV10": {"on_each_member's_sign": {"agree": 2, "disagree": 0}, "on_each_pair's_order": {"agree": 1, "disagree": 0}, "mean_difference": 0.015, "mean_absolute_difference_as_percent_of_the_mean_size": 2.2, "mean_absolute_difference_in_changes_between_members_as_percent_of_their_mean_size": 6.3}, "ωB97M-V on a cluster against r²SCAN+rVV10": {"on_each_member's_sign": {"agree": 2, "disagree": 0}, "on_each_pair's_order": {"agree": 1, "disagree": 0}, "mean_difference": 0.16, "mean_absolute_difference_as_percent_of_the_mean_size": 23.9, "mean_absolute_difference_in_changes_between_members_as_percent_of_their_mean_size": 25.0}}}, {"quantity": "the largest rise on the whole way from the reactants to the products, any desorption included, in eV", "methods_and_checks": [{"for": ["AlN(10-10), with one NH₂ on each top Al and one H on each top N", "hydroxylated α-Al₂O₃(0001), with 15.3 bridging OH per nm²"], "about": "Plane-wave PAW DFT on slabs in VASP 6.6.1, with no zero-point terms. A learned potential proposed the structures, r²SCAN+rVV10 converged them, and any other method is a single point on those. This sort of step missed our check against measurements. Against 4 measured apparent activation energies, of silanes with silica's OH and of water with Al–CH₃, with zero-point terms added, r²SCAN+rVV10 was off by 0.27 eV on average (31% of their mean size), and too low in 2. On the same structures the error was 0.26 eV (30%) in HSE06-D3(BJ), 0.28 eV (33%) in rev-vdW-DF2, 0.48 eV (56%) in RPBE. Of 5 differences over 0.3 eV between those cases, r²SCAN+rVV10 had the right sign in 3, and was off by 0.45 eV (55%) on average. One reference was measured in supercritical CO₂, and one is our slope through two measured rates. No barrier of a metal precursor, or on a nitride, was checked. As a rough test of energies, one molecule's ligand exchanges in r²SCAN+rVV10 released this share of a whole cycle's measured heat, which includes the film's condensation: 72% for Al₂O₃. These checks, and any counts of repeated searches, are from calculations in our DFT code, another code. On our DFT code's structures for 81 cases, VASP's barriers and energies differed from that code's by a mean 0.016 eV in r²SCAN+rVV10 (1.4% of their mean size), by 0.009 eV or less in HSE06-D3(BJ) and RPBE (under 1%), and by 0.031 eV in rev-vdW-DF2 (3%). In the 38 quickest of 64 cases that were repeated whole, r²SCAN+rVV10's values differed by a median 0.013 eV (1%). But three of those searches ended with another path or site, and had values up to fourfold, or 1.5 eV, apart. RPBE has no dispersion term, so can put a state that dispersion binds, as it does a large adsorbed molecule, far too high. The methods' agreement is therefore also counted without it."}, {"for": ["Si(100)-(2×1), with one H on each dimer atom"], "about": "Plane-wave PAW DFT on slabs in VASP 6.6.1, with no zero-point terms. A learned potential proposed the structures, r²SCAN+rVV10 converged them, and any other method is a single point on those. This sort of step hasn't been checked against measurements. Where 17 of our saddles' energies from the gas were set against experiments, mostly for small molecules on silicon and metals, r²SCAN+rVV10 was off by 0.38 eV on average (70% of their mean size), and too low in 16. On the same structures the error was 0.30 eV (55%) in rev-vdW-DF2, 0.28 eV (51%) in RPBE. These checks, and any counts of repeated searches, are from calculations in our DFT code, another code. On our DFT code's structures for 81 cases, VASP's barriers and energies differed from that code's by a mean 0.016 eV in r²SCAN+rVV10 (1.4% of their mean size), by 0.009 eV or less in HSE06-D3(BJ) and RPBE (under 1%), and by 0.031 eV in rev-vdW-DF2 (3%). In the 38 quickest of 64 cases that were repeated whole, r²SCAN+rVV10's values differed by a median 0.013 eV (1%). But three of those searches ended with another path or site, and had values up to fourfold, or 1.5 eV, apart. RPBE has no dispersion term, so can put a state that dispersion binds, as it does a large adsorbed molecule, far too high. The methods' agreement is therefore also counted without it. A value “on a cluster” is a hybrid's on the slab, corrected to the named method on a cluster that is cut from it, and so isn't independent of that hybrid's."}, {"for": ["α-cristobalite SiO₂(101) with 4.9 single silanols per nm²", "β-Si₃N₄(0001) with 6.0 NH₂ and 6.0 NH per nm²"], "about": "Plane-wave PAW DFT on slabs in VASP 6.6.1, with no zero-point terms. A learned potential proposed the structures, r²SCAN+rVV10 converged them, and any other method is a single point on those. This sort of step missed our check against measurements. Against 4 measured apparent activation energies, of silanes with silica's OH and of water with Al–CH₃, with zero-point terms added, r²SCAN+rVV10 was off by 0.27 eV on average (31% of their mean size), and too low in 2. On the same structures the error was 0.26 eV (30%) in HSE06-D3(BJ), 0.28 eV (33%) in rev-vdW-DF2, 0.48 eV (56%) in RPBE. Of 5 differences over 0.3 eV between those cases, r²SCAN+rVV10 had the right sign in 3, and was off by 0.45 eV (55%) on average. One reference was measured in supercritical CO₂, and one is our slope through two measured rates. No barrier of a metal precursor, or on a nitride, was checked. As a rough test of energies, one molecule's ligand exchanges in r²SCAN+rVV10 released this share of a whole cycle's measured heat, which includes the film's condensation: 72% for Al₂O₃. These checks, and any counts of repeated searches, are from calculations in our DFT code, another code. On our DFT code's structures for 81 cases, VASP's barriers and energies differed from that code's by a mean 0.016 eV in r²SCAN+rVV10 (1.4% of their mean size), by 0.009 eV or less in HSE06-D3(BJ) and RPBE (under 1%), and by 0.031 eV in rev-vdW-DF2 (3%). In the 38 quickest of 64 cases that were repeated whole, r²SCAN+rVV10's values differed by a median 0.013 eV (1%). But three of those searches ended with another path or site, and had values up to fourfold, or 1.5 eV, apart. RPBE has no dispersion term, so can put a state that dispersion binds, as it does a large adsorbed molecule, far too high. The methods' agreement is therefore also counted without it. A value “on a cluster” is a hybrid's on the slab, corrected to the named method on a cluster that is cut from it, and so isn't independent of that hybrid's."}], "members": [{"member": "AlN(10-10), with one NH₂ on each top Al and one H on each top N", "note": "Its value was withheld."}, {"member": "Si(100)-(2×1), with one H on each dimer atom", "r²SCAN+rVV10": 1.44, "HSE06-D3(BJ)": 1.39, "rev-vdW-DF2": 1.33, "RPBE": 1.27, "ωB97M-V on a cluster": 1.43}, {"member": "hydroxylated α-Al₂O₃(0001), with 15.3 bridging OH per nm²", "note": "No path was found."}, {"member": "α-cristobalite SiO₂(101) with 4.9 single silanols per nm²", "note": "A path with no barrier was found. The rise from the adsorbed complex is unknown."}, {"member": "β-Si₃N₄(0001) with 6.0 NH₂ and 6.0 NH per nm²", "note": "Its own record lists a doubt. Its largest rise ends at a product far above its lowest.", "r²SCAN+rVV10": 1.62, "HSE06-D3(BJ)": 1.51, "rev-vdW-DF2": 1.44, "RPBE": 0.86, "ωB97M-V on a cluster": 1.56}], "agreement": {"margin": 0.03, "all methods but RPBE and ωB97M-V on a cluster": {"on_each_member's_sign": {"agree": 2, "disagree": 0}, "on_each_pair's_order": {"agree": 1, "disagree": 0}}, "all methods": {"on_each_member's_sign": {"agree": 2, "disagree": 0}, "on_each_pair's_order": {"agree": 0, "disagree": 1}}, "HSE06-D3(BJ) against r²SCAN+rVV10": {"on_each_member's_sign": {"agree": 2, "disagree": 0}, "on_each_pair's_order": {"agree": 1, "disagree": 0}, "mean_difference": -0.08, "mean_absolute_difference_as_percent_of_the_mean_size": 5.2, "mean_absolute_difference_in_changes_between_members_as_percent_of_their_mean_size": 33.3}, "rev-vdW-DF2 against r²SCAN+rVV10": {"on_each_member's_sign": {"agree": 2, "disagree": 0}, "on_each_pair's_order": {"agree": 1, "disagree": 0}, "mean_difference": -0.145, "mean_absolute_difference_as_percent_of_the_mean_size": 9.5, "mean_absolute_difference_in_changes_between_members_as_percent_of_their_mean_size": 38.9}, "RPBE against r²SCAN+rVV10": {"on_each_member's_sign": {"agree": 2, "disagree": 0}, "on_each_pair's_order": {"agree": 0, "disagree": 1}, "mean_difference": -0.465, "mean_absolute_difference_as_percent_of_the_mean_size": 30.4, "mean_absolute_difference_in_changes_between_members_as_percent_of_their_mean_size": 327.8}, "ωB97M-V on a cluster against r²SCAN+rVV10": {"on_each_member's_sign": {"agree": 2, "disagree": 0}, "on_each_pair's_order": {"agree": 1, "disagree": 0}, "mean_difference": -0.035, "mean_absolute_difference_as_percent_of_the_mean_size": 2.3, "mean_absolute_difference_in_changes_between_members_as_percent_of_their_mean_size": 27.8}}}, {"quantity": "the saddle's energy from the gas, in eV", "methods_and_checks": [{"for": ["AlN(10-10), with one NH₂ on each top Al and one H on each top N", "hydroxylated α-Al₂O₃(0001), with 15.3 bridging OH per nm²"], "about": "Plane-wave PAW DFT on slabs in VASP 6.6.1, with no zero-point terms. A learned potential proposed the structures, r²SCAN+rVV10 converged them, and any other method is a single point on those. This sort of step missed our check against measurements. Against 4 measured apparent activation energies, of silanes with silica's OH and of water with Al–CH₃, with zero-point terms added, r²SCAN+rVV10 was off by 0.27 eV on average (31% of their mean size), and too low in 2. On the same structures the error was 0.26 eV (30%) in HSE06-D3(BJ), 0.28 eV (33%) in rev-vdW-DF2, 0.48 eV (56%) in RPBE. Of 5 differences over 0.3 eV between those cases, r²SCAN+rVV10 had the right sign in 3, and was off by 0.45 eV (55%) on average. One reference was measured in supercritical CO₂, and one is our slope through two measured rates. No barrier of a metal precursor, or on a nitride, was checked. As a rough test of energies, one molecule's ligand exchanges in r²SCAN+rVV10 released this share of a whole cycle's measured heat, which includes the film's condensation: 72% for Al₂O₃. These checks, and any counts of repeated searches, are from calculations in our DFT code, another code. On our DFT code's structures for 81 cases, VASP's barriers and energies differed from that code's by a mean 0.016 eV in r²SCAN+rVV10 (1.4% of their mean size), by 0.009 eV or less in HSE06-D3(BJ) and RPBE (under 1%), and by 0.031 eV in rev-vdW-DF2 (3%). In the 38 quickest of 64 cases that were repeated whole, r²SCAN+rVV10's values differed by a median 0.013 eV (1%). But three of those searches ended with another path or site, and had values up to fourfold, or 1.5 eV, apart. RPBE has no dispersion term, so can put a state that dispersion binds, as it does a large adsorbed molecule, far too high. The methods' agreement is therefore also counted without it."}, {"for": ["Si(100)-(2×1), with one H on each dimer atom"], "about": "Plane-wave PAW DFT on slabs in VASP 6.6.1, with no zero-point terms. A learned potential proposed the structures, r²SCAN+rVV10 converged them, and any other method is a single point on those. This sort of step hasn't been checked against measurements. Where 17 of our saddles' energies from the gas were set against experiments, mostly for small molecules on silicon and metals, r²SCAN+rVV10 was off by 0.38 eV on average (70% of their mean size), and too low in 16. On the same structures the error was 0.30 eV (55%) in rev-vdW-DF2, 0.28 eV (51%) in RPBE. These checks, and any counts of repeated searches, are from calculations in our DFT code, another code. On our DFT code's structures for 81 cases, VASP's barriers and energies differed from that code's by a mean 0.016 eV in r²SCAN+rVV10 (1.4% of their mean size), by 0.009 eV or less in HSE06-D3(BJ) and RPBE (under 1%), and by 0.031 eV in rev-vdW-DF2 (3%). In the 38 quickest of 64 cases that were repeated whole, r²SCAN+rVV10's values differed by a median 0.013 eV (1%). But three of those searches ended with another path or site, and had values up to fourfold, or 1.5 eV, apart. RPBE has no dispersion term, so can put a state that dispersion binds, as it does a large adsorbed molecule, far too high. The methods' agreement is therefore also counted without it. A value “on a cluster” is a hybrid's on the slab, corrected to the named method on a cluster that is cut from it, and so isn't independent of that hybrid's."}, {"for": ["α-cristobalite SiO₂(101) with 4.9 single silanols per nm²", "β-Si₃N₄(0001) with 6.0 NH₂ and 6.0 NH per nm²"], "about": "Plane-wave PAW DFT on slabs in VASP 6.6.1, with no zero-point terms. A learned potential proposed the structures, r²SCAN+rVV10 converged them, and any other method is a single point on those. This sort of step missed our check against measurements. Against 4 measured apparent activation energies, of silanes with silica's OH and of water with Al–CH₃, with zero-point terms added, r²SCAN+rVV10 was off by 0.27 eV on average (31% of their mean size), and too low in 2. On the same structures the error was 0.26 eV (30%) in HSE06-D3(BJ), 0.28 eV (33%) in rev-vdW-DF2, 0.48 eV (56%) in RPBE. Of 5 differences over 0.3 eV between those cases, r²SCAN+rVV10 had the right sign in 3, and was off by 0.45 eV (55%) on average. One reference was measured in supercritical CO₂, and one is our slope through two measured rates. No barrier of a metal precursor, or on a nitride, was checked. As a rough test of energies, one molecule's ligand exchanges in r²SCAN+rVV10 released this share of a whole cycle's measured heat, which includes the film's condensation: 72% for Al₂O₃. These checks, and any counts of repeated searches, are from calculations in our DFT code, another code. On our DFT code's structures for 81 cases, VASP's barriers and energies differed from that code's by a mean 0.016 eV in r²SCAN+rVV10 (1.4% of their mean size), by 0.009 eV or less in HSE06-D3(BJ) and RPBE (under 1%), and by 0.031 eV in rev-vdW-DF2 (3%). In the 38 quickest of 64 cases that were repeated whole, r²SCAN+rVV10's values differed by a median 0.013 eV (1%). But three of those searches ended with another path or site, and had values up to fourfold, or 1.5 eV, apart. RPBE has no dispersion term, so can put a state that dispersion binds, as it does a large adsorbed molecule, far too high. The methods' agreement is therefore also counted without it. A value “on a cluster” is a hybrid's on the slab, corrected to the named method on a cluster that is cut from it, and so isn't independent of that hybrid's."}], "members": [{"member": "AlN(10-10), with one NH₂ on each top Al and one H on each top N", "note": "Its value was withheld."}, {"member": "Si(100)-(2×1), with one H on each dimer atom", "r²SCAN+rVV10": 0.1, "HSE06-D3(BJ)": -0.05, "rev-vdW-DF2": 0.04, "RPBE": 1.27, "ωB97M-V on a cluster": 0.22}, {"member": "hydroxylated α-Al₂O₃(0001), with 15.3 bridging OH per nm²", "note": "No path was found."}, {"member": "α-cristobalite SiO₂(101) with 4.9 single silanols per nm²", "note": "A path with no barrier was found."}, {"member": "β-Si₃N₄(0001) with 6.0 NH₂ and 6.0 NH per nm²", "note": "Its own record lists a doubt. Its largest rise ends at a product far above its lowest.", "r²SCAN+rVV10": -0.84, "HSE06-D3(BJ)": -0.86, "rev-vdW-DF2": -0.69, "RPBE": 0.86, "ωB97M-V on a cluster": -0.71}], "agreement": {"margin": 0.03, "all methods but RPBE and ωB97M-V on a cluster": {"on_each_member's_sign": {"agree": 1, "disagree": 1}, "on_each_pair's_order": {"agree": 1, "disagree": 0}}, "all methods": {"on_each_member's_sign": {"agree": 0, "disagree": 2}, "on_each_pair's_order": {"agree": 1, "disagree": 0}}, "HSE06-D3(BJ) against r²SCAN+rVV10": {"on_each_member's_sign": {"agree": 1, "disagree": 1}, "on_each_pair's_order": {"agree": 1, "disagree": 0}, "mean_difference": -0.085, "mean_absolute_difference_as_percent_of_the_mean_size": 18.1, "mean_absolute_difference_in_changes_between_members_as_percent_of_their_mean_size": 13.8}, "rev-vdW-DF2 against r²SCAN+rVV10": {"on_each_member's_sign": {"agree": 2, "disagree": 0}, "on_each_pair's_order": {"agree": 1, "disagree": 0}, "mean_difference": 0.045, "mean_absolute_difference_as_percent_of_the_mean_size": 22.3, "mean_absolute_difference_in_changes_between_members_as_percent_of_their_mean_size": 22.3}, "RPBE against r²SCAN+rVV10": {"on_each_member's_sign": {"agree": 1, "disagree": 1}, "on_each_pair's_order": {"agree": 1, "disagree": 0}, "mean_difference": 1.44, "mean_absolute_difference_as_percent_of_the_mean_size": 305.3, "mean_absolute_difference_in_changes_between_members_as_percent_of_their_mean_size": 56.4}, "ωB97M-V on a cluster against r²SCAN+rVV10": {"on_each_member's_sign": {"agree": 2, "disagree": 0}, "on_each_pair's_order": {"agree": 1, "disagree": 0}, "mean_difference": 0.125, "mean_absolute_difference_as_percent_of_the_mean_size": 26.6, "mean_absolute_difference_in_changes_between_members_as_percent_of_their_mean_size": 1.1}}}, {"quantity": "the adsorption energy, in eV", "methods_and_checks": [{"for": ["AlN(10-10), with one NH₂ on each top Al and one H on each top N", "hydroxylated α-Al₂O₃(0001), with 15.3 bridging OH per nm²"], "about": "Plane-wave PAW DFT on slabs in VASP 6.6.1, with no zero-point terms. A learned potential proposed the structures, r²SCAN+rVV10 converged them, and any other method is a single point on those. This sort of step missed our check against measurements. Against 4 measured apparent activation energies, of silanes with silica's OH and of water with Al–CH₃, with zero-point terms added, r²SCAN+rVV10 was off by 0.27 eV on average (31% of their mean size), and too low in 2. On the same structures the error was 0.26 eV (30%) in HSE06-D3(BJ), 0.28 eV (33%) in rev-vdW-DF2, 0.48 eV (56%) in RPBE. Of 5 differences over 0.3 eV between those cases, r²SCAN+rVV10 had the right sign in 3, and was off by 0.45 eV (55%) on average. One reference was measured in supercritical CO₂, and one is our slope through two measured rates. No barrier of a metal precursor, or on a nitride, was checked. As a rough test of energies, one molecule's ligand exchanges in r²SCAN+rVV10 released this share of a whole cycle's measured heat, which includes the film's condensation: 72% for Al₂O₃. These checks, and any counts of repeated searches, are from calculations in our DFT code, another code. On our DFT code's structures for 81 cases, VASP's barriers and energies differed from that code's by a mean 0.016 eV in r²SCAN+rVV10 (1.4% of their mean size), by 0.009 eV or less in HSE06-D3(BJ) and RPBE (under 1%), and by 0.031 eV in rev-vdW-DF2 (3%). In the 38 quickest of 64 cases that were repeated whole, r²SCAN+rVV10's values differed by a median 0.013 eV (1%). But three of those searches ended with another path or site, and had values up to fourfold, or 1.5 eV, apart. RPBE has no dispersion term, so can put a state that dispersion binds, as it does a large adsorbed molecule, far too high. The methods' agreement is therefore also counted without it."}, {"for": ["Si(100)-(2×1), with one H on each dimer atom"], "about": "Plane-wave PAW DFT on slabs in VASP 6.6.1, with no zero-point terms. A learned potential proposed the structures, r²SCAN+rVV10 converged them, and any other method is a single point on those. This sort of step hasn't been checked against measurements. Where 17 of our saddles' energies from the gas were set against experiments, mostly for small molecules on silicon and metals, r²SCAN+rVV10 was off by 0.38 eV on average (70% of their mean size), and too low in 16. On the same structures the error was 0.30 eV (55%) in rev-vdW-DF2, 0.28 eV (51%) in RPBE. These checks, and any counts of repeated searches, are from calculations in our DFT code, another code. On our DFT code's structures for 81 cases, VASP's barriers and energies differed from that code's by a mean 0.016 eV in r²SCAN+rVV10 (1.4% of their mean size), by 0.009 eV or less in HSE06-D3(BJ) and RPBE (under 1%), and by 0.031 eV in rev-vdW-DF2 (3%). In the 38 quickest of 64 cases that were repeated whole, r²SCAN+rVV10's values differed by a median 0.013 eV (1%). But three of those searches ended with another path or site, and had values up to fourfold, or 1.5 eV, apart. RPBE has no dispersion term, so can put a state that dispersion binds, as it does a large adsorbed molecule, far too high. The methods' agreement is therefore also counted without it. A value “on a cluster” is a hybrid's on the slab, corrected to the named method on a cluster that is cut from it, and so isn't independent of that hybrid's."}, {"for": ["α-cristobalite SiO₂(101) with 4.9 single silanols per nm²", "β-Si₃N₄(0001) with 6.0 NH₂ and 6.0 NH per nm²"], "about": "Plane-wave PAW DFT on slabs in VASP 6.6.1, with no zero-point terms. A learned potential proposed the structures, r²SCAN+rVV10 converged them, and any other method is a single point on those. This sort of step missed our check against measurements. Against 4 measured apparent activation energies, of silanes with silica's OH and of water with Al–CH₃, with zero-point terms added, r²SCAN+rVV10 was off by 0.27 eV on average (31% of their mean size), and too low in 2. On the same structures the error was 0.26 eV (30%) in HSE06-D3(BJ), 0.28 eV (33%) in rev-vdW-DF2, 0.48 eV (56%) in RPBE. Of 5 differences over 0.3 eV between those cases, r²SCAN+rVV10 had the right sign in 3, and was off by 0.45 eV (55%) on average. One reference was measured in supercritical CO₂, and one is our slope through two measured rates. No barrier of a metal precursor, or on a nitride, was checked. As a rough test of energies, one molecule's ligand exchanges in r²SCAN+rVV10 released this share of a whole cycle's measured heat, which includes the film's condensation: 72% for Al₂O₃. These checks, and any counts of repeated searches, are from calculations in our DFT code, another code. On our DFT code's structures for 81 cases, VASP's barriers and energies differed from that code's by a mean 0.016 eV in r²SCAN+rVV10 (1.4% of their mean size), by 0.009 eV or less in HSE06-D3(BJ) and RPBE (under 1%), and by 0.031 eV in rev-vdW-DF2 (3%). In the 38 quickest of 64 cases that were repeated whole, r²SCAN+rVV10's values differed by a median 0.013 eV (1%). But three of those searches ended with another path or site, and had values up to fourfold, or 1.5 eV, apart. RPBE has no dispersion term, so can put a state that dispersion binds, as it does a large adsorbed molecule, far too high. The methods' agreement is therefore also counted without it. A value “on a cluster” is a hybrid's on the slab, corrected to the named method on a cluster that is cut from it, and so isn't independent of that hybrid's."}], "members": [{"member": "AlN(10-10), with one NH₂ on each top Al and one H on each top N", "note": "Its own record lists a doubt. Its largest rise ends at a product far above its lowest.", "r²SCAN+rVV10": -1.51, "HSE06-D3(BJ)": -1.57, "rev-vdW-DF2": -1.26, "RPBE": 0.58}, {"member": "Si(100)-(2×1), with one H on each dimer atom", "r²SCAN+rVV10": -0.65, "HSE06-D3(BJ)": -0.75, "rev-vdW-DF2": -0.67, "RPBE": 0.49, "ωB97M-V on a cluster": -0.71}, {"member": "hydroxylated α-Al₂O₃(0001), with 15.3 bridging OH per nm²", "r²SCAN+rVV10": -1.96, "HSE06-D3(BJ)": -2.03, "rev-vdW-DF2": -1.77, "RPBE": 0.31}, {"member": "α-cristobalite SiO₂(101) with 4.9 single silanols per nm²", "note": "Its own record lists a doubt. Its largest rise ends at a product far above its lowest.", "r²SCAN+rVV10": -1.62, "HSE06-D3(BJ)": -1.59, "rev-vdW-DF2": -1.48, "RPBE": -0.16, "ωB97M-V on a cluster": -1.63}, {"member": "β-Si₃N₄(0001) with 6.0 NH₂ and 6.0 NH per nm²", "note": "Its own record lists a doubt. Its largest rise ends at a product far above its lowest.", "r²SCAN+rVV10": -1.43, "HSE06-D3(BJ)": -1.46, "rev-vdW-DF2": -1.22, "RPBE": 0.26, "ωB97M-V on a cluster": -1.45}], "agreement": {"margin": 0.03, "all methods but RPBE and ωB97M-V on a cluster": {"on_each_member's_sign": {"agree": 5, "disagree": 0}, "on_each_pair's_order": {"agree": 9, "disagree": 0, "too_close_to_tell": 1}}, "all methods": {"on_each_member's_sign": {"agree": 1, "disagree": 4}, "on_each_pair's_order": {"agree": 5, "disagree": 4, "too_close_to_tell": 1}}, "HSE06-D3(BJ) against r²SCAN+rVV10": {"on_each_member's_sign": {"agree": 5, "disagree": 0}, "on_each_pair's_order": {"agree": 9, "disagree": 0, "too_close_to_tell": 1}, "mean_difference": -0.046, "mean_absolute_difference_as_percent_of_the_mean_size": 4.0, "mean_absolute_difference_in_changes_between_members_as_percent_of_their_mean_size": 10.7}, "rev-vdW-DF2 against r²SCAN+rVV10": {"on_each_member's_sign": {"agree": 5, "disagree": 0}, "on_each_pair's_order": {"agree": 10, "disagree": 0}, "mean_difference": 0.154, "mean_absolute_difference_as_percent_of_the_mean_size": 11.3, "mean_absolute_difference_in_changes_between_members_as_percent_of_their_mean_size": 21.7}, "RPBE against r²SCAN+rVV10": {"on_each_member's_sign": {"agree": 1, "disagree": 4}, "on_each_pair's_order": {"agree": 6, "disagree": 4}, "mean_difference": 1.73, "mean_absolute_difference_as_percent_of_the_mean_size": 120.6, "mean_absolute_difference_in_changes_between_members_as_percent_of_their_mean_size": 102.8}, "ωB97M-V on a cluster against r²SCAN+rVV10": {"on_each_member's_sign": {"agree": 3, "disagree": 0}, "on_each_pair's_order": {"agree": 3, "disagree": 0}, "mean_difference": -0.03, "mean_absolute_difference_as_percent_of_the_mean_size": 2.4, "mean_absolute_difference_in_changes_between_members_as_percent_of_their_mean_size": 5.2}}}, {"quantity": "the reaction energy, in eV", "methods_and_checks": [{"for": ["AlN(10-10), with one NH₂ on each top Al and one H on each top N", "hydroxylated α-Al₂O₃(0001), with 15.3 bridging OH per nm²"], "about": "Plane-wave PAW DFT on slabs in VASP 6.6.1, with no zero-point terms. A learned potential proposed the structures, r²SCAN+rVV10 converged them, and any other method is a single point on those. This sort of step missed our check against measurements. Against 4 measured apparent activation energies, of silanes with silica's OH and of water with Al–CH₃, with zero-point terms added, r²SCAN+rVV10 was off by 0.27 eV on average (31% of their mean size), and too low in 2. On the same structures the error was 0.26 eV (30%) in HSE06-D3(BJ), 0.28 eV (33%) in rev-vdW-DF2, 0.48 eV (56%) in RPBE. Of 5 differences over 0.3 eV between those cases, r²SCAN+rVV10 had the right sign in 3, and was off by 0.45 eV (55%) on average. One reference was measured in supercritical CO₂, and one is our slope through two measured rates. No barrier of a metal precursor, or on a nitride, was checked. As a rough test of energies, one molecule's ligand exchanges in r²SCAN+rVV10 released this share of a whole cycle's measured heat, which includes the film's condensation: 72% for Al₂O₃. These checks, and any counts of repeated searches, are from calculations in our DFT code, another code. On our DFT code's structures for 81 cases, VASP's barriers and energies differed from that code's by a mean 0.016 eV in r²SCAN+rVV10 (1.4% of their mean size), by 0.009 eV or less in HSE06-D3(BJ) and RPBE (under 1%), and by 0.031 eV in rev-vdW-DF2 (3%). In the 38 quickest of 64 cases that were repeated whole, r²SCAN+rVV10's values differed by a median 0.013 eV (1%). But three of those searches ended with another path or site, and had values up to fourfold, or 1.5 eV, apart. RPBE has no dispersion term, so can put a state that dispersion binds, as it does a large adsorbed molecule, far too high. The methods' agreement is therefore also counted without it."}, {"for": ["Si(100)-(2×1), with one H on each dimer atom"], "about": "Plane-wave PAW DFT on slabs in VASP 6.6.1, with no zero-point terms. A learned potential proposed the structures, r²SCAN+rVV10 converged them, and any other method is a single point on those. This sort of step hasn't been checked against measurements. Where 17 of our saddles' energies from the gas were set against experiments, mostly for small molecules on silicon and metals, r²SCAN+rVV10 was off by 0.38 eV on average (70% of their mean size), and too low in 16. On the same structures the error was 0.30 eV (55%) in rev-vdW-DF2, 0.28 eV (51%) in RPBE. These checks, and any counts of repeated searches, are from calculations in our DFT code, another code. On our DFT code's structures for 81 cases, VASP's barriers and energies differed from that code's by a mean 0.016 eV in r²SCAN+rVV10 (1.4% of their mean size), by 0.009 eV or less in HSE06-D3(BJ) and RPBE (under 1%), and by 0.031 eV in rev-vdW-DF2 (3%). In the 38 quickest of 64 cases that were repeated whole, r²SCAN+rVV10's values differed by a median 0.013 eV (1%). But three of those searches ended with another path or site, and had values up to fourfold, or 1.5 eV, apart. RPBE has no dispersion term, so can put a state that dispersion binds, as it does a large adsorbed molecule, far too high. The methods' agreement is therefore also counted without it. A value “on a cluster” is a hybrid's on the slab, corrected to the named method on a cluster that is cut from it, and so isn't independent of that hybrid's."}, {"for": ["α-cristobalite SiO₂(101) with 4.9 single silanols per nm²", "β-Si₃N₄(0001) with 6.0 NH₂ and 6.0 NH per nm²"], "about": "Plane-wave PAW DFT on slabs in VASP 6.6.1, with no zero-point terms. A learned potential proposed the structures, r²SCAN+rVV10 converged them, and any other method is a single point on those. This sort of step missed our check against measurements. Against 4 measured apparent activation energies, of silanes with silica's OH and of water with Al–CH₃, with zero-point terms added, r²SCAN+rVV10 was off by 0.27 eV on average (31% of their mean size), and too low in 2. On the same structures the error was 0.26 eV (30%) in HSE06-D3(BJ), 0.28 eV (33%) in rev-vdW-DF2, 0.48 eV (56%) in RPBE. Of 5 differences over 0.3 eV between those cases, r²SCAN+rVV10 had the right sign in 3, and was off by 0.45 eV (55%) on average. One reference was measured in supercritical CO₂, and one is our slope through two measured rates. No barrier of a metal precursor, or on a nitride, was checked. As a rough test of energies, one molecule's ligand exchanges in r²SCAN+rVV10 released this share of a whole cycle's measured heat, which includes the film's condensation: 72% for Al₂O₃. These checks, and any counts of repeated searches, are from calculations in our DFT code, another code. On our DFT code's structures for 81 cases, VASP's barriers and energies differed from that code's by a mean 0.016 eV in r²SCAN+rVV10 (1.4% of their mean size), by 0.009 eV or less in HSE06-D3(BJ) and RPBE (under 1%), and by 0.031 eV in rev-vdW-DF2 (3%). In the 38 quickest of 64 cases that were repeated whole, r²SCAN+rVV10's values differed by a median 0.013 eV (1%). But three of those searches ended with another path or site, and had values up to fourfold, or 1.5 eV, apart. RPBE has no dispersion term, so can put a state that dispersion binds, as it does a large adsorbed molecule, far too high. The methods' agreement is therefore also counted without it. A value “on a cluster” is a hybrid's on the slab, corrected to the named method on a cluster that is cut from it, and so isn't independent of that hybrid's."}], "members": [{"member": "AlN(10-10), with one NH₂ on each top Al and one H on each top N", "note": "Its own record lists a doubt. Its largest rise ends at a product far above its lowest.", "r²SCAN+rVV10": -1.47, "HSE06-D3(BJ)": -1.63, "rev-vdW-DF2": -1.3, "RPBE": -0.44}, {"member": "Si(100)-(2×1), with one H on each dimer atom", "r²SCAN+rVV10": 0.02, "HSE06-D3(BJ)": -0.22, "rev-vdW-DF2": -0.05, "RPBE": 0.47, "ωB97M-V on a cluster": 0.01}, {"member": "hydroxylated α-Al₂O₃(0001), with 15.3 bridging OH per nm²", "r²SCAN+rVV10": -2.09, "HSE06-D3(BJ)": -2.26, "rev-vdW-DF2": -1.99, "RPBE": -0.99}, {"member": "α-cristobalite SiO₂(101) with 4.9 single silanols per nm²", "note": "Its own record lists a doubt. Its largest rise ends at a product far above its lowest.", "r²SCAN+rVV10": -2.18, "HSE06-D3(BJ)": -2.13, "rev-vdW-DF2": -2.0, "RPBE": -1.18}, {"member": "β-Si₃N₄(0001) with 6.0 NH₂ and 6.0 NH per nm²", "note": "Its own record lists a doubt. Its largest rise ends at a product far above its lowest.", "r²SCAN+rVV10": -1.07, "HSE06-D3(BJ)": -1.16, "rev-vdW-DF2": -0.94, "RPBE": 0.05}], "agreement": {"margin": 0.03, "all methods but RPBE and ωB97M-V on a cluster": {"on_each_member's_sign": {"agree": 4, "disagree": 0, "too_close_to_tell": 1}, "on_each_pair's_order": {"agree": 9, "disagree": 1}}, "all methods": {"on_each_member's_sign": {"agree": 3, "disagree": 2}, "on_each_pair's_order": {"agree": 9, "disagree": 1}}, "HSE06-D3(BJ) against r²SCAN+rVV10": {"on_each_member's_sign": {"agree": 4, "disagree": 0, "too_close_to_tell": 1}, "on_each_pair's_order": {"agree": 9, "disagree": 1}, "mean_difference": -0.122, "mean_absolute_difference_as_percent_of_the_mean_size": 10.4, "mean_absolute_difference_in_changes_between_members_as_percent_of_their_mean_size": 12.2}, "rev-vdW-DF2 against r²SCAN+rVV10": {"on_each_member's_sign": {"agree": 4, "disagree": 0, "too_close_to_tell": 1}, "on_each_pair's_order": {"agree": 9, "disagree": 0, "too_close_to_tell": 1}, "mean_difference": 0.102, "mean_absolute_difference_as_percent_of_the_mean_size": 9.5, "mean_absolute_difference_in_changes_between_members_as_percent_of_their_mean_size": 10.5}, "RPBE against r²SCAN+rVV10": {"on_each_member's_sign": {"agree": 3, "disagree": 1, "too_close_to_tell": 1}, "on_each_pair's_order": {"agree": 10, "disagree": 0}, "mean_difference": 0.94, "mean_absolute_difference_as_percent_of_the_mean_size": 68.8, "mean_absolute_difference_in_changes_between_members_as_percent_of_their_mean_size": 26.6}}}]}